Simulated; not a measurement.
{"formula": "Ni3Zn2", "space_group": "R-3m", "property": "plasma frequency and Fermi velocity", "method": {"name": "r²SCAN", "program": "The DFT code and BoltzTraP2 26.3.1", "known_error": "In our tests on 28 metals, its plasma frequencies missed the measured ones by 13% in the median and were mostly too high, most of all in the magnets Fe and FeSn, at 1.7 and 2.6 times the measured."}, "notes": ["BoltzTraP2 interpolated the bands from 489 irreducible k-points. The sums over the Fermi surface are at 300 K, without spin–orbit coupling. The plasma frequency is Drude's, unscreened. All electrons are taken to have one mean free path λ, which isn't calculated. Correlations that make electrons heavier are left out."], "structure": {"cell": {"a": 3.992, "c": 12.348}, "sites": [["Ni", "3a", 0, 0, 0], ["Ni", "6c", 0, 0, 0.2008], ["Zn", "6c", 0, 0, 0.4004]], "relaxed_in": "r²SCAN", "starting_structure": "a calculated one from the Alexandria database"}, "values": {"plasma_frequency_eV": 5.11, "rms_fermi_velocity_1e5_m_per_s": 4.21, "resistivity_times_mean_free_path_1e-16_ohm_m2": 8.3, "lowest_plasma_frequency_eV": 4.83, "highest_plasma_frequency_eV": 5.25, "resistivity_times_mean_free_path_along_best_axis_1e-16_ohm_m2": 8.27, "resistivity_times_mean_free_path_along_worst_axis_1e-16_ohm_m2": 8.36}, "ground_state": {"method": "r²SCAN", "program": "dft", "energy_above_hull_meV_per_atom": 87, "magnetic_order": "none"}, "notes_on_the_results": {"notes": ["The plasma frequency is 5.25 eV in the ab plane and 4.83 along c, with a root mean square of 5.11. On their own k-mesh, these sums have 0.64 states per eV and atom at the Fermi level.", "The resistivity times λ is 8.27 × 10⁻¹⁶ Ω m² in the ab plane and 8.36 along c, with a harmonic mean of 8.30."]}, "run_times": {"this_property": ["r²SCAN single point with band energies, 3 runs (5 atoms, 800 k-points): from 10 s (bands at 165 k-points) to 16 s (bands at 489 k-points) on 4 vCPUs (AMD EPYC), summing to 40 s.", "BoltzTraP2, band interpolation and Boltzmann transport, 2 runs (5 atoms, 5 bands): 13 s (165 irreducible k-points) and 13 s (489 irreducible k-points) on 4 vCPUs (AMD EPYC).", "Together these used 4.4 vCPU-minutes."]}}